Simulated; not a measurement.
{"formula": "GeO2", "space_group": "I-42d", "property": "effective masses", "method": {"name": "r²SCAN without spin–orbit coupling or phonons, as the bare bands' conductivity masses, averaged over each edge's carriers at 300 K", "program": "The DFT code and BoltzTraP2 26.3.1", "known_error": "We have no test on bands as narrow as its holes', whose masses depend strongly on the functional, and whose real carriers often hop as small polarons, while in our tests the electrons' masses of 12 semiconductors were 8% off HSE06's."}, "notes": ["A carrier's mass is the harmonic mean over directions.", "The distance to the next band is the least at one k-point, among the states within 0.1 eV of the edge.", "Coordinates of k are in the reciprocal axes of the conventional cell.", "The remaining notes are on the crystal's structure and ground state.", "The gap in r²SCAN is typically 20 to 30% too narrow, by our tests."], "structure": {"cell": {"a": 5.053, "c": 7.52}, "sites": [["Ge", "4a", 0, 0, 0], ["O", "8d", 0.1487, 0.25, 0.125]], "relaxed_in": "r²SCAN", "starting_structure": "a calculated one from the Open Quantum Materials Database"}, "values": {"electron_mass_mₑ": 0.5, "electron_masses_by_direction_mₑ": {"in the ab plane": 0.52, "along c": 0.46}, "electron_density_of_states_mass_mₑ": 0.49, "effective_density_of_conduction_states_at_300_K_per_cm3": 8.6e+18, "conduction_bottom_at": "Γ", "distance_to_the_next_conduction_band_eV": 4.42, "hole_mass_mₑ": 5.3, "hole_masses_by_direction_mₑ": {"in the ab plane": 5.8, "along c": 4.5}, "hole_density_of_states_mass_mₑ": 14, "effective_density_of_valence_states_at_300_K_per_cm3": 1.3e+21, "valence_top_at": "zone-boundary point k = (0.5, 0, 0.5)", "distance_to_the_next_valence_band_eV": 0.0}, "ground_state": {"method": "r²SCAN", "program": "dft", "energy_above_hull_meV_per_atom": 73, "magnetic_order": "none"}, "notes_on_the_results": {"notes": ["The remaining notes are on the crystal's structure and ground state.", "The crystal lies 73 meV per atom above another structure of this formula, one from the Materials Project in space group P4_2/mnm."]}, "run_times": {"this_property": ["r²SCAN single point with band energies, 6 runs (6 atoms, 5×5×5 k-mesh): from 8 s (bands at 59 k-points) to 25 s (bands at 320 k-points) on 4 vCPUs (AMD EPYC), summing to 76 s.", "BoltzTraP2, band interpolation and Boltzmann transport (6 atoms, 6 bands, 441 irreducible k-points): 21 s on 4 vCPUs (AMD EPYC).", "Together these used 6.5 vCPU-minutes."]}}